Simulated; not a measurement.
{"formula": "Ba3RhPt6B2", "space_group": "R-3m", "property": "orbital make-up of the electronic states", "method": {"name": "r²SCAN, with Löwdin's projections of the states", "program": "our DFT code", "known_error": "In our tests on 61 crystals, our DFT code and VASP agreed within 0.05 eV on a centre and 1 point on a share nine times in ten, but another choice of orbitals often changes a share by 10 to 60% of itself, and typically moves a centre by 0.1 eV, or by 0.3 for an early metal's d and 0.7 for a metal's p."}, "notes": ["Our DFT code projects the states on free atoms' orbitals, made orthogonal by Löwdin's method, and our own script averages over energy, so counts and shares are approximate.", "A shell's centre is the mean energy of the middle 80% of its filled states, over all its element's atoms, and its marks are the means around their 10% and 90% points. Its count includes its share of the bonds, so a formally empty shell has one too.", "Energies are from the Fermi level, and states are counted down to −12 eV, or −17 for Ba 5p and B 2p. A shell may have gaps between its marks, so its centre is a mean and needn't be a level. Weight in a distant band can pull a mark far out, and the centre too.", "Densities of states are of both spins, and are converged to about 5%, except beside narrow peaks and in dips. Those at the Fermi level are averaged over about 0.1 eV, so beside a steep edge they take in its tail.", "The rest of the states lies in shells that aren't named, such as most elements' outer s, or in no orbital, as between the atoms. Most metals' empty p shells aren't projected on, so their neighbours' counts and shares take in part of that weight.", "The empty d shell of Ba is projected on for the shares, and not for the counts.", "The d shell of Ba is wide enough to take in part of the neighbours' states, so its weight at the Fermi level can be too high.", "These states are calculated without spin–orbit coupling, which would split Ba 5p and Pt 5d."], "structure": {"cell": {"a": 5.686, "c": 23.678}, "sites": [["Ba", "3a", 0, 0, 0], ["Ba", "6c", 0, 0, 0.1444], ["Rh", "3b", 0, 0, 0.5], ["Pt", "18h", 0.1634, 0.8366, 0.3964], ["B", "6c", 0, 0, 0.3301]], "relaxed_in": "r²SCAN", "starting_structure": "a calculated one from the Open Quantum Materials Database"}, "values": {"filled_shells": {"Ba 5p": {"electrons_per_atom": 5.9, "centre_eV": -13.39, "lower_mark_eV": -14.3, "upper_mark_eV": -11.5}, "Rh 4d": {"electrons_per_atom": 8.7, "centre_eV": -1.4, "lower_mark_eV": -3.2, "upper_mark_eV": -0.6}, "Pt 5d": {"electrons_per_atom": 9.0, "centre_eV": -3.52, "lower_mark_eV": -5.8, "upper_mark_eV": -1.7}, "B 2p": {"electrons_per_atom": 2.6, "centre_eV": -5.1, "lower_mark_eV": -7.5, "upper_mark_eV": -1.0}}, "states_at_the_fermi_level_per_eV_per_atom": 0.39, "mean_states_per_eV_per_atom_in_ranges_from_the_fermi_level": {"−1.5 to 0 eV": 0.71, "−0.3 to 0 eV": 0.38, "0 to 0.3 eV": 0.26, "0 to 1.5 eV": 0.36}, "shares_at_the_fermi_level_percent": {"Pt 5d": 29, "Rh 4d": 16, "Ba 5d": 15, "B 2p": 12, "the rest": 28}, "states_at_the_fermi_level_per_eV_per_atom_of_its_element": {"Ba 5d": 0.23, "Rh 4d": 0.75, "Pt 5d": 0.23, "B 2p": 0.28}}, "ground_state": {"method": "r²SCAN", "program": "our DFT code", "energy_above_hull_meV_per_atom": 76, "magnetic_order": "none"}, "notes_on_the_results": {"notes": ["Within 1.5 eV of the Fermi level the density of states, per eV and atom and averaged over about 0.1 eV, is highest (1.30) at −1.05 eV. It stays above half of that from −1.48 to −0.73 eV. Within 1.5 eV of the Fermi level it is lowest (0.21) at +0.25 eV."]}, "run_times": {"this_property": ["Our DFT code, r²SCAN single point with density of states, 2 runs (12 atoms, 8×8×8 k-mesh, 14×14×14 k-mesh for the density of states): 27 to 31 s each on 16 vCPUs (AMD EPYC).", "Of these, the runs added for the analysis of the shells (methods run: r²SCAN) used 7.2 vCPU-minutes.", "Of these, the runs added for the analysis of the Fermi level (methods run: r²SCAN) used 8.3 vCPU-minutes.", "A calculation may also rest on runs that weren't added for it."]}}